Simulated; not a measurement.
{"formula": "GaNb4S8", "space_group": "F-43m", "property": "Bader charges", "method": {"name": "r²SCAN, with Bader's analysis of the density", "program": "our DFT code", "known_error": "In our tests on over 100 crystals, our DFT code's and VASP's mean charges of an element differed by 0.01 e in the median, and by about 0.3 e at most, in perchlorates, where our DFT code's match a calculation with all the electrons."}, "notes": ["Sites are numbered by element in the order of the structure's list, and are given only where an element's atoms differ by 0.05 e or more.", "A Bader charge is not an oxidation state: in a salt it's usually smaller, and in an alloy it also counts how the atoms share the space.", "Our own script averages the atoms' charges, and gives any maximum of the density on a bond between two like atoms of a non-metal or metalloid to those atoms.", "Electrons between the atoms, as in an electride, count as an atom's unless the density has a maximum there."], "structure": {"cell": {"a": 10.033}, "sites": [["Ga", "4a", 0, 0, 0], ["Nb", "16e", 0.3949, 0.3949, 0.3949], ["S", "16e", 0.1324, 0.1324, 0.1324], ["S", "16e", 0.6318, 0.6318, 0.6318]], "relaxed_in": "r²SCAN", "starting_structure": "a measured one from the Crystallography Open Database"}, "values": {"mean_charges_e": {"Ga": 1.33, "Nb": 1.65, "S": -0.99}, "charges_of_unlike_sites_e": {"S1": -1.03, "S2": -0.95}, "mean_basin_volumes_Å3": {"Ga": 12.9, "Nb": 13.0, "S": 23.5}}, "ground_state": {"method": "r²SCAN", "program": "our DFT code", "energy_above_hull_meV_per_atom": 22, "magnetic_order": "none"}, "run_times": {"this_property": ["Our DFT code, r²SCAN single point with Bader charges (13 atoms, 7×7×7 k-mesh): 23 s on 4 vCPUs (AMD EPYC)."]}}